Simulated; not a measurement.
{"formula": "Ba3MgSb2O9", "space_group": "P6_3/mmc", "property": "the electronic and static permittivities, Born charges and optical vibrations at Γ", "method": {"name": "the dielectric response, starting from the crystal as relaxed in HSEsol", "program": "our DFT code", "run_in": "HSEsol", "by_quantity": ["birefringence: HSEsol, of the electrons alone, at long wavelengths; in size", "refractive index: HSEsol, of the electrons alone, at long wavelengths"], "in_general": "Perturbation theory gives the electronic permittivity and, except in most magnets, the Born charges. Where it can't take the ground state's functional, another stands in. Harmonic vibrations give the ions' part. Against measurements, r²SCAN's electronic permittivity was typically 5% off (HSE06's 2%), at worst 31% high or 66% low, and the top frequency 3%. Across 120 crystals, r²SCAN's static permittivity was typically 4% off below 20, and 21% above. Our DFT code gives the electrons' response and force constants. A repeat uses VASP. Our own scripts take slopes where runs give only forces or Berry phases, impose symmetry and sum rules, find the modes, and apply Gonze and Lee's formulas.", "caveats": ["Our DFT code calculated the response to a field and the vibrations at Γ by perturbation theory in HSEsol, for the relaxed crystal. The force constants come from a coarser k-mesh than usual, and are corrected by the change that r²SCAN shows between the two. The field's k-mesh was a little too coarse. So the response is corrected by two thirds of the change that r²SCAN shows from that mesh to a converged one, since HSE06's electronic permittivity changed by about that share in our tests.", "Those differ slightly, which adds to the error of any difference between the runs, and can by itself fail a check."]}, "structure": {"cell": {"a": 5.794, "c": 14.317}, "sites": [["Ba", "2b", 0, 0, 0.25], ["Ba", "4f", "1/3", "2/3", 0.0886], ["Mg", "2a", 0, 0, 0], ["Sb", "4f", "1/3", "2/3", 0.6513], ["O", "6h", 0.5185, 0.037, 0.25], ["O", "12k", 0.1691, 0.3382, 0.5838]], "relaxed_in": "HSEsol", "starting_structure": "a measured one from the Crystallography Open Database"}, "values": {"electronic_permittivity": 3.6, "static_permittivity": 17.8, "refractive_index": 1.897, "birefringence": 0.026, "lowest_optical_vibration_at_Γ_in_cm⁻¹": 50, "highest_vibration_at_Γ_without_the_longitudinal_shift_in_cm⁻¹": 803, "highest_vibration_at_Γ_with_the_longitudinal_shift_in_cm⁻¹": 803}, "notes_on_the_results": {"notes": ["Our DFT code calculated the response to a field and the vibrations at Γ by perturbation theory in HSEsol, for the relaxed crystal. The force constants come from a coarser k-mesh than usual, and are corrected by the change that r²SCAN shows between the two. The field's k-mesh was a little too coarse. So the response is corrected by two thirds of the change that r²SCAN shows from that mesh to a converged one, since HSE06's electronic permittivity changed by about that share in our tests. Uncorrected, its mean is 3.58.", "Electronic permittivity ε∞, with the ions held: 3.57 in the plane of a and b and 3.66 along c, with a mean of 3.60. Well below the gap and above the vibrations, the mean gives a refractive index of 1.897, and the birefringence is 0.026, with the higher index for a field along c.", "Born charges in e, as means over directions: Ba1 +2.71, Ba2 +2.82, Mg +2.53, Sb +4.08 (principal values +3.80, +3.80 and +4.65), O1 −2.09 (principal values −2.38, −2.13 and −1.75), O2 −2.13 (principal values −2.57, −1.91 and −1.91).", "Static permittivity, with the ions free and the cell held: 16.3 in the plane of a and b and 20.7 along c, with a mean of 17.8. Of the 14.2 that the ions add to the mean, 5.10 comes from the vibration at 123 cm⁻¹ (kinetic energy 52% Ba, 23% O and 23% Sb), 3.48 from that at 97 cm⁻¹ (52% Ba, 28% Sb and 20% O) and 1.55 from that at 303 cm⁻¹ (70% O and 25% Sb). The lowest vibration that adds 0.1 or more is at 95 cm⁻¹ (96% Ba), and adds 0.27. The polar vibrations' mean frequency, weighted by what each adds and taken over inverse squares, is 129 cm⁻¹.", "Optical vibrations at Γ, without the longitudinal shift, run from 50 to 803 cm⁻¹, and number 87. The lowest one's kinetic energy is 57% O, 23% Sb and 21% Ba, and the highest one's 95% O. With the field that a long polar wave brings, the polar vibrations reach 782 cm⁻¹ at most, so the highest frequency is still the 803 of one that isn't polar."]}, "run_times": {"this_calculation": ["Our DFT code, HSEsol DFPT Γ-point phonons with their ground state (30 atoms, 18 k-points): 13 min on 32 vCPUs (AMD EPYC).", "Our DFT code, r²SCAN DFPT Γ-point phonons with their ground state, 2 runs (30 atoms): 52 s (18 k-points) and 96 s (32 k-points) on 16 vCPUs (Intel Xeon).", "Our DFT code, HSEsol single point (30 atoms, 9 k-points): 52 s on 16 vCPUs (Intel Xeon).", "Our DFT code, HSEsol DFPT permittivity and Born charges with their ground state (30 atoms, 9 k-points): 4.7 min on 16 vCPUs (AMD EPYC).", "Our DFT code, r²SCAN DFPT permittivity and Born charges with their ground state (30 atoms, 9 k-points): 52 s on 16 vCPUs (Intel Xeon).", "Our DFT code, r²SCAN DFPT permittivity and Born charges with their ground state (30 atoms, 32 k-points, 32-point k-mesh for the density and further k-points of its own for the field's response): 46 s on 16 vCPUs (Intel Xeon).", "Together these used 9.7 vCPU-hours."]}}